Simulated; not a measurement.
{"formula": "MgCdZn2Se4", "space_group": "I-42m", "property": "large polarons", "method": {"name": "r²SCAN+rVV10, by Fröhlich's model and Feynman's solution of it, from the band masses, the Born charges and the vibrations at Γ, with the response to a field in r²SCAN", "program": "dft", "known_error": "In our tests on six simple semiconductors and halides, the electrons' coupling lay within 20% of the value that follows from measurements in five (listed by Devreese, arXiv:cond-mat/0004497) and was half of it in CuCl (whose measured phonon we took from memory), and holes, edges of d or f bands and compounds of Pb, Bi or Po weren't tested."}, "notes": ["Spin–orbit coupling is left out. Where an edge is made of the levels of Se, other than s levels, it can change that carrier's mass severalfold, and the other values change with the mass.", "Masses are in electron masses, at the polar phonons' energy from each band edge, and α is the Fröhlich coupling. The model leaves out short-range forces, which can trap a carrier whatever its α.", "The remaining notes are on the crystal's structure and ground state.", "The gap in r²SCAN+rVV10 is typically 20 to 30% too narrow, by our tests."], "values": {"electron_frohlich_coupling": 0.48, "electron_polaron_binding_meV": 15, "electron_polaron_mass_m_e": 0.16, "hole_frohlich_coupling": 1.07, "hole_polaron_binding_meV": 33, "hole_polaron_mass_m_e": 0.92, "mean_longitudinal_polar_phonon_meV": 30}, "structure": {"cell": {"a": 5.795, "c": 11.774}, "sites": [["Mg", "2a", 0, 0, 0], ["Cd", "2b", 0, 0, 0.5], ["Zn", "4d", 0, 0.5, 0.25], ["Se", "8i", 0.2438, 0.2438, 0.1343]], "relaxed_in": "r²SCAN+rVV10", "starting_structure": "a calculated one from the Alexandria database"}, "ground_state": {"method": "r²SCAN+rVV10", "program": "dft", "energy_above_hull_meV_per_atom": 22, "magnetic_order": "none"}, "notes_on_the_results": {"notes": ["ε∞ is 5.77 and ε₀ is 8.75, and 1/ε∞ − 1/ε₀, as a mean over directions, is 0.0589. The longitudinal polar modes that screen most lie between 28 and 40 meV.", "Electrons, at Γ: the conductivity mass is 0.15, and α uses ⟨√m⟩² = 0.15. Summed over the polar modes, α is 0.48, and with a mean phonon of 30 meV the length √(ħ/2mω) is 29.3 Å. The polaron is bound by 14.7 meV, and its mass is 0.16.", "Holes, at Γ: the conductivity mass is 0.74, and α uses ⟨√m⟩² = 0.73, over 2 bands. Summed over the polar modes, α is 1.07, and with a mean phonon of 30 meV the length √(ħ/2mω) is 13.1 Å. The polaron is bound by 33.2 meV, and its mass is 0.92. With the band's anisotropy, the coupling adds to the polaron's mass, to first order, as α = 1.24 would in a round band. By direction and band, the masses run from about 0.13 to 4.5 or more, so one mass stands for them only roughly. The band is no ellipsoid, and by a rough estimate its warping could change the polaron's mass by a tenth to a fifth.", "Each band within 0.12 eV of an edge is calculated out to 0.4 Å⁻¹ from it, and interpolated smoothly between the calculated directions. The conductivity mass is from the carriers' mean squared speed in those bands, by Boltzmann's weights. Their kT is set to two fifths of the phonons' energy, so that a parabolic band's current would be carried at that energy.", "For the coupling and the range of masses, a band is taken as a parabola in each direction, which understates α and the polaron's mass where it flattens further out. Where it doesn't reach the phonons' energy, the parabola is fitted where it comes nearest to that, and is rough. In the coupling, a split-off band counts by its Boltzmann factor at 300 K, or is left out if it's over 0.04 eV away and flat in some direction. A polaron's mass is the conductivity mass times the factor that Feynman's whole solution gives for the ellipsoid that best fits its band."]}, "run_times": {"this_property": ["r²SCAN+rVV10 finite-difference Γ-point phonons with their ground state (8 atoms, 75 k-points): 38 s on 16 vCPUs (AMD EPYC).", "r²SCAN DFPT permittivity and Born charges with their ground state (8 atoms, 75 k-points, further k-points of its own for the field's response): 64 s on 4 vCPUs (AMD EPYC).", "r²SCAN+rVV10 single point with band energies (8 atoms, 75 k-points, bands at 49 k-points): 17 s on 4 vCPUs (AMD EPYC).", "Together these used 16 vCPU-minutes."]}}